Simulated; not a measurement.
{"formula": "CsI2", "space_group": "C2/m", "property": "relaxed structure and formation energy", "method": {"name": "r²SCAN+rVV10", "program": "our DFT code"}, "notes": ["A learned potential took the relaxation's first steps, and DFT finished it. No distortion of lower symmetry was looked for, except any that an order of spins or orbitals brings, so the crystal may be unstable against one.", "The values with spin–orbit coupling rest on a further run, with no atom moved. All the others leave it out. In our tests on six compounds, our DFT code and VASP differed by 0.01 eV per atom on average in the coupling's effect on the formation energy.", "The hull is built from a list of measured and predicted phases of these elements, in the same method. Most of those were relaxed by a learned potential and then loosely by DFT, which in a few left the potential's cell as it was.", "A label such as I1 counts that element's sites, in the structure's order.", "The formation energy is relative to bcc Cs and solid I₂.", "Our list of phases has no other structure of this formula, so none was compared.", "The gap of a halide in r²SCAN+rVV10 is typically 25 to 35% too narrow, by our tests."], "values": {"formation_energy_eV_per_atom": -1.186, "energy_above_hull_meV_per_atom": 51, "cohesive_energy_eV_per_atom": 2.41, "band_gap_eV": 1.64, "gap_is_direct": false, "least_direct_gap_eV": 1.67, "density_g_per_cm3": 3.89, "volume_Å3_per_atom": 55.01, "magnetic_order": "none", "formation_energy_with_spin_orbit_eV_per_atom": -1.175, "band_gap_with_spin_orbit_eV": 1.57, "least_direct_gap_with_spin_orbit_eV": 1.59, "dimensions_of_bonding": 3, "is_polar": false, "nearest_neighbours_Å": {"I–I": 2.9, "Cs–I": 3.78}, "neighbours": {"Cs": "8 I at 3.78 to 4.06 Å", "I1": "1 I at 3.27 Å and 4 Cs (1 at 3.78, 2 at 3.79 and 1 at 3.82 Å)", "I2": "2 I at 2.90 and 3.27 Å (179° apart) and 4 Cs (1 at 3.88, 2 at 4.01 and 1 at 4.06 Å)"}, "lowest_mixture_of_other_formulas": [{"formula": "CsI3", "space_group": "Pnma", "share_of_atoms": 0.667, "formation_energy_eV_per_atom": -0.954, "structure_is_from": "the Materials Project"}, {"formula": "CsI", "space_group": "Pm-3m", "share_of_atoms": 0.333, "formation_energy_eV_per_atom": -1.802, "structure_is_from": "the Materials Project"}], "energy_above_that_mixture_meV_per_atom": 51}, "structure": {"cell": {"a": 9.924, "b": 7.042, "c": 9.447, "beta": 90.44}, "sites": [["Cs", "4i", 0.2244, 0, 0.2346], ["I", "4i", 0.1512, 0, 0.8373], ["I", "4i", 0.3946, 0, 0.6056]], "relaxed_in": "r²SCAN+rVV10", "before_relaxation": {"source": "a calculated one from the Alexandria database", "space_group": "C2/m", "cell": {"a": 10.012, "b": 7.318, "c": 9.832, "beta": 90.14}, "sites": [["Cs", "4i", 0.2204, 0, 0.2307], ["I", "4i", 0.1621, 0, 0.8373], ["I", "4i", 0.3958, 0, 0.6039]]}}, "notes_on_the_results": {"notes": ["No moments survive from a start with parallel spins.", "The band gap is indirect, from a point near k = (0, 0.68, 0.5) to the zone-boundary point k = (0, 0, 0.5). The least direct gap lies at a point near k = (0, 0.38, 0.49). Here k is in the reciprocal axes of the conventional cell."], "on_the_method": {"known_error": "On compounds with a large volume per atom in our tests, it missed measured formation enthalpies by 0.06 eV per atom and volumes by 1.7% on average. Its competing phases and elements may have used any of our builds. Put on one zero, their energies agreed within 0.13 meV per atom in nine of ten, but about one magnetic run in fifty ended in another state."}}, "run_times": {"relaxation_and_ground_state": ["The learned potential PET-MAD, first guess at the structure, which DFT may not use (6 atoms): 13 s on 4 vCPUs (AMD EPYC).", "Our DFT code, r²SCAN+rVV10 single point, 2 runs (6 atoms): 12 s (24 k-points) and 26 s (30 k-points, spin-polarised) on 4 vCPUs (Intel Xeon).", "Our DFT code, r²SCAN+rVV10 relaxation (6 atoms, 30 k-points, 11 steps): 32 s on 4 vCPUs (Intel Xeon).", "Our DFT code, r²SCAN+rVV10 relaxation (6 atoms, 128 k-points, 8 steps): 16 s on 16 vCPUs (Intel Xeon).", "Our DFT code, r²SCAN+rVV10 single point with band energies (6 atoms, 36 k-points, bands at 74 k-points): 10 s on 16 vCPUs (Intel Xeon).", "Our DFT code, r²SCAN+rVV10 single point with band energies, 3 runs (6 atoms, 36 k-points): from 20 s (bands at 30 k-points) to 27 s (bands at 51 k-points) on 4 vCPUs (Intel Xeon), summing to 68 s.", "Our DFT code, r²SCAN+rVV10+SOC single point with band energies (6 atoms, 24 k-points, bands at 14 k-points): 15 s on 16 vCPUs (Intel Xeon).", "Together these used 21 vCPU-minutes."]}}